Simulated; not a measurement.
{"property": "hyperfine couplings of a paramagnetic defect, as ESR and ENDOR would see them", "host": "α-quartz SiO₂", "formula": "SiO2", "defect": "As on a site of Si next to S on a site of O", "symbol": "As_Si–S_O", "charge": 0, "spin_S": "1/2", "method": "Every coupling is calculated by DFT, and not measured, in the plane-wave PAW program VASP 6.6.1 (a patched build), with the tensors as in Szász, Hornos, Marsman and Gali (Phys. Rev. B 88, 075202). Each is under its method's name: the screened hybrid HSE06; DD-PBE0, an unscreened hybrid with a share of 1/ε∞ = 0.417 of exact exchange (with ε∞ from r²SCAN in our DFT code); the meta-GGA r²SCAN; or the GGA PBEsol. With less exact exchange a trapped carrier tends to spread further. The cell has 144 sites, on r²SCAN's lattice from our DFT code, with the Γ point alone, a cutoff of 400 eV and the PAW files As_GW, O, S_GW and Si_GW. The starting structure and the spin came from an earlier search over sites, shapes and spins, in r²SCAN and HSE06 in our DFT code. HSE06 relaxed it at that spin, aiming at forces under 0.05 eV/Å. Each method was then made self-consistent at that one structure and spin, from HSE06's orbitals. The contact term includes VASP's perturbative term for the core's polarisation at O, which VASP finds with a GGA's potential in every method. It leaves out the frozen core's polarisation at As, S and Si. The calculation is scalar-relativistic, with no spin–orbit coupling, and so has no g shift and no orbital term. It has no vibrations either. Nuclear spins, moments and abundances are from EasySpin's table, after Stone (IAEA INDC(NDS)-0658 and 0650).", "lab_check": "For nuclei other than transition-metal guests' own, the method passed its check against 73 measured couplings of 45 centres: HSE06's median error in a coupling's size was 7%, with 65 within 30%. DD-PBE0's was 7%, r²SCAN's 10% and PBEsol's 19%. HSE06's median error in 16 measured quadrupole couplings' sizes was 8%, and 58 of 71 centres had the point group of their source's model. Signs weren't checked, and many of the measured values were read from abstracts or from others' tables. Another 8 measured centres have no finished calculation.", "known_error": "In tests in HSE06 on a few centres, the largest coupling of the atom with the most spin changed by up to 7% in a cell twice as large (5 centres, in SiC, AlN, Si₃N₄ and HfO₂), by up to 3% with a higher cutoff and finer grids (9 centres), and by under 1% when relaxed further (10). In the first two of those tests, weaker couplings changed by up to 11% and 6%. All of those were at the Γ point. For five more centres in smaller cells of InGaZnO₄, In₂O₃ and ZnO, three of them at a mean-value point, the higher cutoff and finer grids changed none by over 4%. In narrower gaps the spin reaches further, and the errors are larger: for Se⁺ in Si, in PBEsol, 512 sites on a mesh changed the nearest Si's coupling by about 20%, and a weaker one by over a factor of two. Each PAW file was tested on a few small radicals or free ions, against all-electron X2C in PySCF in the same functional, with the coupling's operator by our own code. Each isotope below has VASP's error in a for the worst test with s-like spin, and for the worst with pure p or d spin, whose a comes from polarisation alone, where there was such a test. Those errors are percentages of the all-electron HSE06 value, and a positive one lies on the side away from zero. With p or d spin, much of r²SCAN's and PBEsol's difference from HSE06 in a is this error in the core's treatment, so b and the atoms' spins compare the functionals more fairly. The field gradients weren't tested in that way. Quadrupole couplings of B, Zn, Ga, Ge and In may be somewhat off. Searching 61 defects again, with three times the random moves, found a lower state at 7 of their 183 stable charges (4%).", "definitions": "Couplings are for H = S·A·I, with the state's whole spin S, and include the sign of the isotope's magnetic moment. The isotropic part a is the contact term. The axial part b is half of the dipolar principal value of largest size, so an axial tensor has a + 2b along its axis and a − b across it. At g = 2, 28.0 MHz splits a line by 1 mT. Vzz is the electric field gradient's principal value of largest size, and η is |Vxx − Vyy|/|Vzz|. In the methods other than HSE06, b and Vzz are from the principal values whose axes lie nearest to HSE06's. An atom's spin is the net spin, in electrons, of all the space that is nearer to it than to any other atom, so a vacancy's is shared among its neighbours. The parts by angular momentum are those within its PAW sphere, which misses much of a diffuse orbital and can take in some of a neighbour's. Places are in Å from the defect's middle. They and the axes are in the Cartesian frame of the primitive cell below. A small v is a vacancy.", "structure_in_HSE06": {"in_words": "One As lies on a 4-fold site of Si, with 3 O at 1.75 to 1.79 Å and 1 S at 2.34 Å. One S lies 0.89 Å from a 2-fold site of O, with 1 Si at 2.07 Å and 1 As at 2.34 Å. Those two atoms are 2.34 Å apart.", "atoms_as_element_x_y_z_spin": ["As 0.44 0.79 0.74 0.27", "S -0.44 -0.79 -0.74 0.44", "O -0.28 2.28 0.16 0.02", "O -0.67 0.40 2.04 0.01", "O 1.74 1.49 1.75 0.18", "Si 1.35 -1.75 -1.17 0.01", "O 0.80 -3.11 -1.79 0.01"]}, "spin_on_all_atoms_by_element": {"HSE06": {"As": 0.28, "O": 0.27, "S": 0.44, "Si": 0.01}, "DD-PBE0": {"As": 0.28, "O": 0.26, "S": 0.45, "Si": 0.01}, "r²SCAN": {"As": 0.27, "O": 0.28, "S": 0.43, "Si": 0.01}, "PBEsol": {"As": 0.27, "O": 0.3, "S": 0.41, "Si": 0.02}}, "isotopes": {"⁷⁵As": {"I": "3/2", "γ/2π_MHz/T": 7.315, "Q_barn": 0.314, "natural_abundance_percent": 100.0, "tests_on_radicals": {"with s-like spin": {"all_electron_a_in_HSE06_MHz": 1127, "VASP's_error_percent": {"HSE06": 2, "r²SCAN": -3, "PBEsol": 3}}, "with pure p spin": {"all_electron_a_in_HSE06_MHz": -25.0, "VASP's_error_percent": {"HSE06": 43, "r²SCAN": 218, "PBEsol": -30}}, "VASP's_error_in_b_in_HSE06_percent": 1}}, "³³S": {"I": "3/2", "γ/2π_MHz/T": 3.272, "Q_barn": -0.0678, "natural_abundance_percent": 0.76, "tests_on_radicals": {"with s-like spin": {"all_electron_a_in_HSE06_MHz": 230, "VASP's_error_percent": {"HSE06": 1, "r²SCAN": -3, "PBEsol": 3}}, "with pure p spin": {"all_electron_a_in_HSE06_MHz": 34.3, "VASP's_error_percent": {"HSE06": -1, "r²SCAN": -18, "PBEsol": 18}}, "VASP's_error_in_b_in_HSE06_percent": 0}}, "¹⁷O": {"I": "5/2", "γ/2π_MHz/T": -5.774, "Q_barn": -0.0256, "natural_abundance_percent": 0.038, "tests_on_radicals": {"with s-like spin": {"all_electron_a_in_HSE06_MHz": -275, "VASP's_error_percent": {"HSE06": 3, "r²SCAN": 15, "PBEsol": 6}}, "with pure p spin": {"all_electron_a_in_HSE06_MHz": -58.8, "VASP's_error_percent": {"HSE06": 5, "r²SCAN": 69, "PBEsol": 19}}, "VASP's_error_in_b_in_HSE06_percent": 2}}, "²⁹Si": {"I": "1/2", "γ/2π_MHz/T": -8.465, "natural_abundance_percent": 4.6832, "tests_on_radicals": {"with s-like spin": {"all_electron_a_in_HSE06_MHz": -416, "VASP's_error_percent": {"HSE06": 1, "r²SCAN": -5, "PBEsol": 2}}, "with pure p spin": {"all_electron_a_in_HSE06_MHz": -145, "VASP's_error_percent": {"HSE06": 3, "r²SCAN": -15, "PBEsol": 8}}, "VASP's_error_in_b_in_HSE06_percent": -1}}}, "about_the_shells": "No symmetry was imposed on the runs. The approximate point group has those of the crystal's operations that keep the nearby atoms within 0.07 Å (0.2 Å in a flexible network, if its bonds match), and the main spins and their couplings within 15%, in HSE06 or on a mesh if one was run. Spins and tensors are averaged over it, since the supercell and its k-point often have less symmetry than the defect. Where they split like nuclei by more than that, the group found is too low. A shell is the nuclei of one element that lie about as far from the defect's middle and whose principal values match within about 5% of the largest, by symmetry or by chance. Its values are their mean, and its place, neighbours and axis are those of one of them. Only the defect's own atoms, those with the most spin and the most strongly coupled are given, and none that lies nearly as close to the defect's image in the next cell. The values are for one frozen structure, whose spin can be gathered on fewer atoms than ESR finds. A real centre that hops or tunnels between like distortions shows their average, and one on another of the host's sites may differ.", "approximate_point_group": "C1", "shells": [{"nucleus": "⁷⁵As", "count": 1, "role": "the defect's own", "place_Å": "0.44 0.79 0.74", "from_the_nearest_atom_with_the_most_spin_Å": 2.34, "neighbours": "3 O at 1.75 to 1.79 Å and 1 S at 2.34 Å", "spin_on_each_atom": {"HSE06": 0.275, "DD-PBE0": 0.276, "r²SCAN": 0.274, "PBEsol": 0.268}, "spin_in_its_sphere_in_HSE06": {"s": 0.134, "p": 0.052, "d": 0.013}, "isotropic_a_MHz": {"HSE06": 3348, "DD-PBE0": 3392, "r²SCAN": 3314, "PBEsol": 3256}, "axial_b_MHz": {"HSE06": 65.2, "DD-PBE0": 75.1, "r²SCAN": 62.6, "PBEsol": 48.4}, "principal_values_in_HSE06_MHz": [3479, 3314, 3253], "axis_of_b_in_HSE06": "0.80 -0.45 -0.38", "quadrupole_coupling_eQVzz/h_MHz": {"HSE06": -111, "DD-PBE0": -122, "r²SCAN": -104, "PBEsol": -91.2}, "η_in_HSE06": 0.75}, {"nucleus": "³³S", "count": 1, "role": "the defect's own and the one with the most spin in HSE06", "place_Å": "-0.44 -0.79 -0.74", "neighbours": "1 Si at 2.07 Å and 1 As at 2.34 Å", "spin_on_each_atom": {"HSE06": 0.438, "DD-PBE0": 0.45, "r²SCAN": 0.431, "PBEsol": 0.414}, "spin_in_its_sphere_in_HSE06": {"s": 0.01, "p": 0.293, "d": 0.001}, "isotropic_a_MHz": {"HSE06": 17.3, "DD-PBE0": 20.0, "r²SCAN": 35.7, "PBEsol": 19.4}, "axial_b_MHz": {"HSE06": 49.2, "DD-PBE0": 50.8, "r²SCAN": 47.6, "PBEsol": 45.6}, "principal_values_in_HSE06_MHz": [116, -32.2, -31.6], "axis_of_b_in_HSE06": "0.48 0.66 0.58", "quadrupole_coupling_eQVzz/h_MHz": {"HSE06": 27.9, "DD-PBE0": 28.4, "r²SCAN": 26.5, "PBEsol": 26.2}, "η_in_HSE06": 0.56}, {"nucleus": "¹⁷O", "count": 1, "place_Å": "1.74 1.49 1.75", "from_the_nearest_atom_with_the_most_spin_Å": 4.02, "neighbours": "1 Si at 1.63 Å and 1 As at 1.79 Å", "spin_on_each_atom": {"HSE06": 0.179, "DD-PBE0": 0.18, "r²SCAN": 0.185, "PBEsol": 0.179}, "spin_in_its_sphere_in_HSE06": {"s": 0.012, "p": 0.151}, "isotropic_a_MHz": {"HSE06": -96.3, "DD-PBE0": -103, "r²SCAN": -105, "PBEsol": -88.8}, "core's_part_of_a_in_HSE06_MHz": 25.2, "axial_b_MHz": {"HSE06": -31.6, "DD-PBE0": -32.0, "r²SCAN": -32.7, "PBEsol": -30.1}, "principal_values_in_HSE06_MHz": [-159, -64.9, -64.5], "axis_of_b_in_HSE06": "0.37 0.63 0.69", "quadrupole_coupling_eQVzz/h_MHz": {"HSE06": -6.29, "DD-PBE0": -6.49, "r²SCAN": -6.07, "PBEsol": -5.85}, "η_in_HSE06": 0.66}, {"nucleus": "¹⁷O", "count": 1, "place_Å": "-0.28 2.28 0.16", "from_the_nearest_atom_with_the_most_spin_Å": 3.2, "neighbours": "1 Si at 1.63 Å and 1 As at 1.75 Å", "spin_on_each_atom": {"HSE06": 0.025, "DD-PBE0": 0.022, "r²SCAN": 0.025, "PBEsol": 0.03}, "spin_in_its_sphere_in_HSE06": {"s": 0.003, "p": 0.018}, "isotropic_a_MHz": {"HSE06": -24.6, "DD-PBE0": -22.7, "r²SCAN": -26.7, "PBEsol": -28.2}, "core's_part_of_a_in_HSE06_MHz": 2.75, "axial_b_MHz": {"HSE06": -5.05, "DD-PBE0": -4.87, "r²SCAN": -5.2, "PBEsol": -5.32}, "principal_values_in_HSE06_MHz": [-34.7, -20.2, -18.9], "axis_of_b_in_HSE06": "0.80 -0.60 -0.01", "quadrupole_coupling_eQVzz/h_MHz": {"HSE06": -7.53, "DD-PBE0": -7.71, "r²SCAN": -7.31, "PBEsol": -7.09}, "η_in_HSE06": 0.28}, {"nucleus": "¹⁷O", "count": 1, "place_Å": "-0.67 0.40 2.04", "from_the_nearest_atom_with_the_most_spin_Å": 3.03, "neighbours": "1 Si at 1.62 Å and 1 As at 1.75 Å", "spin_on_each_atom": {"HSE06": 0.01, "DD-PBE0": 0.007, "r²SCAN": 0.01, "PBEsol": 0.014}, "spin_in_its_sphere_in_HSE06": {"s": 0.002, "p": 0.005}, "isotropic_a_MHz": {"HSE06": -17.6, "DD-PBE0": -14.0, "r²SCAN": -19.8, "PBEsol": -24.1}, "core's_part_of_a_in_HSE06_MHz": 0.48, "axial_b_MHz": {"HSE06": -2.37, "DD-PBE0": -2.23, "r²SCAN": -2.45, "PBEsol": -2.65}, "principal_values_in_HSE06_MHz": [-22.3, -15.9, -14.5], "axis_of_b_in_HSE06": "0.94 0.10 -0.32", "quadrupole_coupling_eQVzz/h_MHz": {"HSE06": -7.77, "DD-PBE0": -7.94, "r²SCAN": -7.59, "PBEsol": -7.33}, "η_in_HSE06": 0.35}, {"nucleus": "²⁹Si", "count": 1, "place_Å": "-2.20 0.57 2.53", "from_the_nearest_atom_with_the_most_spin_Å": 3.96, "neighbours": "4 O at 1.61 to 1.62 Å", "spin_on_each_atom": {"HSE06": 0.003, "DD-PBE0": 0.002, "r²SCAN": 0.003, "PBEsol": 0.003}, "spin_in_its_sphere_in_HSE06": {"s": 0.001, "p": 0.002}, "isotropic_a_MHz": {"HSE06": -11.6, "DD-PBE0": -10.2, "r²SCAN": -12.4, "PBEsol": -14.8}, "axial_b_MHz": {"HSE06": -0.79, "DD-PBE0": -0.72, "r²SCAN": -0.8, "PBEsol": -0.9}, "principal_values_in_HSE06_MHz": [-13.2, -10.9, -10.8], "axis_of_b_in_HSE06": "0.92 -0.14 -0.37"}, {"nucleus": "¹⁷O", "count": 1, "place_Å": "-2.95 -0.86 -2.25", "from_the_nearest_atom_with_the_most_spin_Å": 2.94, "neighbours": "2 Si at 1.62 Å", "spin_on_each_atom": {"HSE06": 0.013, "DD-PBE0": 0.013, "r²SCAN": 0.014, "PBEsol": 0.016}, "spin_in_its_sphere_in_HSE06": {"s": 0.001, "p": 0.006}, "isotropic_a_MHz": {"HSE06": -6.0, "DD-PBE0": -6.06, "r²SCAN": -6.96, "PBEsol": -6.17}, "core's_part_of_a_in_HSE06_MHz": 1.04, "axial_b_MHz": {"HSE06": -1.57, "DD-PBE0": -1.49, "r²SCAN": -1.78, "PBEsol": -1.77}, "principal_values_in_HSE06_MHz": [-9.15, -4.43, -4.42], "axis_of_b_in_HSE06": "0.91 -0.19 0.38", "quadrupole_coupling_eQVzz/h_MHz": {"HSE06": -5.65, "DD-PBE0": -5.75, "r²SCAN": -5.43, "PBEsol": -5.34}, "η_in_HSE06": 0.19}, {"nucleus": "¹⁷O", "count": 1, "place_Å": "2.97 1.53 3.99", "from_the_nearest_atom_with_the_most_spin_Å": 6.27, "neighbours": "2 Si at 1.61 Å", "spin_on_each_atom": {"HSE06": 0.009, "DD-PBE0": 0.007, "r²SCAN": 0.01, "PBEsol": 0.011}, "spin_in_its_sphere_in_HSE06": {"s": 0.001, "p": 0.007}, "isotropic_a_MHz": {"HSE06": -5.24, "DD-PBE0": -4.97, "r²SCAN": -6.27, "PBEsol": -5.92}, "core's_part_of_a_in_HSE06_MHz": 1.09, "axial_b_MHz": {"HSE06": -1.55, "DD-PBE0": -1.39, "r²SCAN": -1.82, "PBEsol": -1.89}, "principal_values_in_HSE06_MHz": [-8.33, -3.75, -3.63], "axis_of_b_in_HSE06": "0.46 -0.24 0.85", "quadrupole_coupling_eQVzz/h_MHz": {"HSE06": -5.14, "DD-PBE0": -5.23, "r²SCAN": -4.89, "PBEsol": -4.85}, "η_in_HSE06": 0.32}], "agreement_between_methods": {"about": "Each is against HSE06. The overlap is 1 − Σ|s − s′|/Σ(|s| + |s′|) over all atoms, and is 1 where their spins are the same. The counts and the mean are over the shells above that have a principal value of 5 MHz or more in HSE06, and the mean is of the changes' sizes, in the principal value whose axis lies nearest to that of HSE06's largest.", "DD-PBE0": {"overlap_of_the_atoms'_spins": 0.99, "shells_with_the_same_sign_of_a": "8 of 8", "same_strongest_shell": true, "mean_change_in_the_largest_principal_value_percent": 7}, "r²SCAN": {"overlap_of_the_atoms'_spins": 0.99, "shells_with_the_same_sign_of_a": "8 of 8", "same_strongest_shell": true, "mean_change_in_the_largest_principal_value_percent": 10}, "PBEsol": {"overlap_of_the_atoms'_spins": 0.97, "shells_with_the_same_sign_of_a": "8 of 8", "same_strongest_shell": true, "mean_change_in_the_largest_principal_value_percent": 13}}, "host_crystal": {"space_group": "P3_221", "primitive_cell_Å": ["4.9192 0.0000 0.0000", "-2.4596 4.2602 0.0000", "0.0000 0.0000 5.4160"], "supercell_matrix": [[-2, 1, 0], [-2, -3, 0], [2, 1, 2]], "nearest_image_Å": 13}, "run_times": ["a rough start in PBEsol or PBEsol+U, an HSE06 relaxation, and the couplings in HSE06 and then in the three other methods, in VASP (144 atoms): 4,951 s on 16 vCPUs (AMD EPYC)."]}